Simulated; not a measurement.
{"formula": "Ni6Cu5In", "space_group": "P2/m", "property": "orbital make-up of the electronic states", "method": {"name": "r²SCAN, with Löwdin's projections of the states", "program": "our DFT code", "known_error": "In our tests on 61 crystals, our DFT code and VASP agreed within 0.05 eV on a centre and 1 point on a share nine times in ten, but another choice of orbitals often changes a share by 10 to 60% of itself, and typically moves a centre by 0.1 eV, or by 0.3 for an early metal's d and 0.7 for a metal's p."}, "notes": ["Our DFT code projects the states on free atoms' orbitals, made orthogonal by Löwdin's method, and our own script averages over energy, so counts and shares are approximate.", "A shell's centre is the mean energy of the middle 80% of its filled states, over all its element's atoms, and its marks are the means around their 10% and 90% points. Its count includes its share of the bonds, so a formally empty shell has one too.", "Energies are from the Fermi level, and states are counted down to −12 eV, or −17 for In 5s and In 5p. A shell may have gaps between its marks, so its centre is a mean and needn't be a level. Weight in a distant band can pull a mark far out, and the centre too.", "Densities of states are of both spins, and are converged to about 5%, except beside narrow peaks and in dips. Those at the Fermi level are averaged over about 0.1 eV, so beside a steep edge they take in its tail.", "The rest of the states lies in shells that aren't named, such as most elements' outer s, or in no orbital, as between the atoms. Most metals' empty p shells aren't projected on, so their neighbours' counts and shares take in part of that weight.", "These states are calculated without spin–orbit coupling, which would split In 5p."], "caution": "The crystal's structure or ground state is in some doubt; see the notes after the results.", "structure": {"cell": {"a": 4.309, "b": 5.197, "c": 6.215, "beta": 93.15}, "sites": [["Ni", "2i", 0, 0.2361, 0], ["Ni", "4o", 0.3345, 0.2424, 0.6569], ["Cu", "1d", 0.5, 0, 0], ["Cu", "2m", 0.1631, 0, 0.3309], ["Cu", "2n", 0.1542, 0.5, 0.3379], ["In", "1e", 0.5, 0.5, 0]], "relaxed_in": "r²SCAN", "starting_structure": "a calculated one from the Alexandria database"}, "values": {"filled_shells": {"Ni 3d": {"electrons_per_atom": 8.9, "centre_eV": -1.44, "lower_mark_eV": -3.5, "upper_mark_eV": -0.4}, "Cu 3d": {"electrons_per_atom": 9.7, "centre_eV": -2.87, "lower_mark_eV": -4.1, "upper_mark_eV": -1.1}, "In 5s": {"electrons_per_atom": 1.3, "centre_eV": -6.92, "lower_mark_eV": -9.2, "upper_mark_eV": -2.2}, "In 5p": {"electrons_per_atom": 2.7, "centre_eV": -4.08, "lower_mark_eV": -6.8, "upper_mark_eV": -1.4}}, "states_at_the_fermi_level_per_eV_per_atom": 0.66, "mean_states_per_eV_per_atom_in_ranges_from_the_fermi_level": {"−1.5 to 0 eV": 2.19, "−0.3 to 0 eV": 1.21, "0 to 0.3 eV": 0.5, "0 to 1.5 eV": 0.36}, "shares_at_the_fermi_level_percent": {"Ni 3d": 69, "Cu 3d": 14, "In 5p": 3, "In 5s": 1, "the rest": 14}, "states_at_the_fermi_level_per_eV_per_atom_of_its_element": {"Ni 3d": 0.91, "Cu 3d": 0.21, "In 5s": 0.096, "In 5p": 0.2}}, "ground_state": {"method": "r²SCAN", "program": "our DFT code", "energy_above_hull_meV_per_atom": 91, "magnetic_order": "antiferromagnetic", "kind_of_order_is_decided_in_this_method": false}, "notes_on_the_results": {"notes": ["Within 1.5 eV of the Fermi level the density of states, per eV and atom and averaged over about 0.1 eV, is highest (2.88) at −0.50 eV. Within 1.5 eV of the Fermi level it is lowest (0.30) at +1.45 eV.", "The remaining notes are on the crystal's structure and ground state.", "The magnetic order is undecided, since the lowest states are too close to rank with confidence. DFT often gives a metal weak moments that the real one lacks, so this one's may not be real."]}, "run_times": {"this_property": ["Our DFT code, r²SCAN single point with density of states (24 atoms, 168 k-points, 1,170-point k-mesh for the density of states, spin-polarised): 5.1 min on 16 vCPUs (Intel Xeon)."]}}